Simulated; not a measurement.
{"title": "Infrared bands before and after a step. First ligand exchange, on α-quartz SiO₂(0001) with 9.7 geminal silanols per nm²: SiMe₃(NMe₂) binds at O–H and loses NMe₂ as HNMe₂", "sort": "first ligand exchange", "process": "Steps of this sort occur in an inhibitor's adsorption for area-selective deposition. These molecules and this surface are one of many combinations that were calculated for comparison, and need not be a working process.", "equation": "O–H* + SiMe₃(NMe₂) → O–SiMe₃* + HNMe₂", "notation": "A star marks what is bound to the surface. Me is methyl and NMe₂ is dimethylamido.", "surface": "α-quartz SiO₂(0001) with 9.7 geminal silanols per nm²", "molecules": ["SiMe₃(NMe₂), (dimethylamino)trimethylsilane (DMATMS)", "HNMe₂, dimethylamine"], "series": [{"series": "on several surfaces: SiMe₃(NMe₂) binds at X–H and loses NMe₂ as HNMe₂", "what_changes": "the surface", "here": "α-quartz SiO₂(0001) with 9.7 geminal silanols per nm²"}], "method": {"structures": "The slab was cut from the bulk crystal, with five planes of Si. Its lowest layers are held at the bulk's places, and their cut bonds are capped with OH. Its top was annealed with the learned potential PET-MAD-S 1.6, and r²SCAN+rVV10 then chose among several forms. The cell has r²SCAN+rVV10's own lattice constants. A learned potential (or in a few steps a rule) proposed the step's product, and r²SCAN+rVV10 in our DFT code relaxed it and the surface before the step. Lower forms may exist. The periodic cell is 12.88 by 12.88 Å at 120°, with about 10 Å of vacuum along z. For this record each method relaxed all but the 56 held atoms again, in that same cell, by our quasi-Newton optimiser on VASP's forces, to 0.015 eV/Å unless a doubt says otherwise.", "dft": "Plane-wave PAW DFT in VASP 6.6.1, with a cutoff of 520 eV, the Γ point alone, Gaussian smearing of 0.01 eV, a dipole correction, and no spin unless a note says so. A value is r²SCAN+rVV10's unless it names another method.", "vibrations": "Each method's force constants are from central differences of its forces, at ±0.03 Å, or ±0.015 Å for an H on C, N, O, F or another H. Only the atoms whose positions are listed move: the added and the reacting groups, some other groups whose bond to H the step stretches, shortens or turns, and some of the atoms that hold them. The others are held in place, and atoms that a translation of the slab relates share their constants.", "bands": "A band gathers nearby modes with one assignment, and gives their summed intensity and their mean wavenumber, weighted by the intensities of r²SCAN+rVV10's modes. Another method's modes, and those with every moving H replaced by D, are matched by overlap, and left out where that is poor. Modes under 300 cm⁻¹ aren't given, nor the slab's own, nor most that are dark because like groups move out of phase. A band's coupling is the kinetic energy that the held neighbours would have as free masses, as a share of its own. It's stated from 4%, where the band is less sure, and the band is left out from 8%, or from 30% for a ligand's own motion. Some that are given still lie among the slab's own phonons, and would mix with them.", "assignments": "Our code makes the assignments, by each bond's share of the potential energy and the bends' kinetic energies. Shares are rough for bends, and for bonds in a ring or a bridge, so a name with a share under half is unsure too. “On” lists a group's bonded neighbours, and a dash says nothing of a bond's order. Symmetric and antisymmetric compare a bridge's bonds to like atoms, and otherwise the like bonds of the atom that is named first. A skeletal bend changes the directions of the named atom's bonds to heavy atoms. Its share is scaled down above 1100 cm⁻¹, where such motion is mostly recoil. A group is called hydrogen-bonded if its H points towards a C, N, O or F within 2.2 Å, and weakly so within 2.6 Å. Those limits are 2.3 and 2.9 Å for a heavier chalcogen or halogen, and 1.8 and 2.05 Å for a hydride. A force constant is the Cartesian one between the bond's two atoms, along the bond, and not a valence one.", "intensities": "An intensity is the usual double-harmonic one, per mole of cells, for only the named directions of the field. The normal one is from the slope of the whole cell's dipole, so it includes the slab's screening, and is that for a field in the vacuum. That slope is found from the forces in fields of ±0.1 V/Å in PBEsol, and otherwise from the displacements. The in-plane one sums both directions, from PBEsol's Born charges by perturbation theory, with no dipole correction. These are rough on so few k-points, and what their sum misses zero by is taken off the slab's own heavy atoms. ", "anharmonicity": "“With anharmonicity” is an estimate for stretches of H, which takes each bond as a Morse oscillator whose exponent is from DFT's forces at ±0.06 Å, with one exponent for all of a carbon's H. It's rough for hydrogen-bonded groups."}, "known_errors": ["Against 27 measured bands of groups on oxides and nitrides, mostly as powders or films, r²SCAN+rVV10's wavenumbers (with anharmonicity for stretches of H, and otherwise harmonic) are a median 1.5% off, or 27 cm⁻¹, with 11 too high. 25 are within 6%, and the worst is 9% off. Of 24 differences of 20 cm⁻¹ or more between like bands, 19 have the right sign, and their median error is 60%. 2 more measured bands couldn't be matched with a calculated one. 1 hadn't finished, and couldn't turn the verdict. That missed our marks, which were a median of 2.5%, nine in ten within 6%, four signs in five, and differences to 50%.", "Intensities weren't checked on surfaces. In 21 measured bands of 8 small gases, r²SCAN+rVV10's are a median 18% off, and lie between 0.7 and 1.6 times the measured ones, which are themselves unsure by 10 to 20%.", "The former's intensities of over 10 km/mol changed by a median of under 1% (at most 87%).", "The former's intensities of over 10 km/mol changed by a median 3% (at most 25%).", "Wavenumbers are unscaled, and are for this one structure at rest, with its periodic images moving in phase. Overtones, Fermi resonances, line widths, temperature, other conformers and sites, and coupling to groups that are held are all left out."], "before_the_step": {"moving_atoms": "Si₃H₃O₃", "modes_given": "9 of 27", "bands": [{"assignment": "O–H stretch of hydrogen-bonded OH on Si", "at": "O122", "modes": 1, "harmonic_per_cm": {"r²SCAN+rVV10": 3568, "rev-vdW-DF2": 3411, "PBEsol": 3388}, "with_anharmonicity_per_cm": 3350, "harmonic_with_D_per_cm": 2600, "normal_intensity_km_per_mol": {"r²SCAN+rVV10": 0.0, "rev-vdW-DF2": 0.0, "PBEsol": 0.0}, "bond_Å": {"r²SCAN+rVV10": 0.975, "rev-vdW-DF2": 0.988, "PBEsol": 0.99}, "force_constant_eV_per_Å2": 44.0, "hydrogen_bond": "2.03 Å from H to O"}, {"assignment": "O–H stretch of hydrogen-bonded OH on Si", "at": "O134 O140", "modes": 2, "harmonic_per_cm": {"r²SCAN+rVV10": 3420, "rev-vdW-DF2": 3261, "PBEsol": 3159}, "range_per_cm": [3420, 3434], "with_anharmonicity_per_cm": 3171, "harmonic_with_D_per_cm": 2497, "bond_Å": {"r²SCAN+rVV10": 0.98, "rev-vdW-DF2": 0.993, "PBEsol": 1.0}, "force_constant_eV_per_Å2": 41.2, "hydrogen_bond": "1.79 Å from H to O"}, {"assignment": "bend of OH on Si", "at": "O122 O134 O140", "modes": 3, "harmonic_per_cm": {"r²SCAN+rVV10": 1039, "rev-vdW-DF2": 1038, "PBEsol": 1052}, "range_per_cm": [1018, 1051], "harmonic_with_D_per_cm": 785}, {"assignment": "Si–O stretch of OH on Si", "at": "O122 O134 O140", "coupling_percent": 6, "modes": 3, "harmonic_per_cm": {"r²SCAN+rVV10": 925, "rev-vdW-DF2": 896, "PBEsol": 906}, "range_per_cm": [908, 947], "by_field_per_cm": {"normal": 936, "in_plane": 924}, "harmonic_with_D_per_cm": 924, "bond_Å": {"r²SCAN+rVV10": 1.625, "rev-vdW-DF2": 1.638, "PBEsol": 1.635}, "force_constant_eV_per_Å2": 26.4}], "strongest_left_out_for_their_coupling": ["torsion of OH on Si"], "agreement": "rev-vdW-DF2's wavenumbers lie a mean 3.1% below r²SCAN+rVV10's, and it agrees on the order of 2 of 2 pairs of bands 20 to 200 cm⁻¹ apart. PBEsol's wavenumbers lie a mean 3.4% below r²SCAN+rVV10's, and it agrees on the order of 2 of 2 pairs of bands 20 to 200 cm⁻¹ apart.", "positions_Å": "Si85 -3.95 10.45 13.03; Si86 -4.87 15.23 13.03; Si87 0.65 8.86 13.03; O122 -0.28 9.76 14.04; H129 -1.23 9.56 14.03; O134 -4.13 13.98 13.75; O140 -3.21 9.20 13.74; H141 -4.54 13.11 13.93; H147 -3.62 8.33 13.93"}, "after_the_step": {"moving_atoms": "Si₄C₃H₁₁O₃", "modes_given": "33 of 63", "bands": [{"assignment": "O–H stretch of hydrogen-bonded OH on Si", "at": "O140", "modes": 1, "harmonic_per_cm": {"r²SCAN+rVV10": 3511, "rev-vdW-DF2": 3353, "PBEsol": 3233}, "with_anharmonicity_per_cm": 3271, "harmonic_with_D_per_cm": 2563, "normal_intensity_km_per_mol": {"r²SCAN+rVV10": 1.1, "rev-vdW-DF2": 0.9, "PBEsol": 0.0}, "bond_Å": {"r²SCAN+rVV10": 0.975, "rev-vdW-DF2": 0.988, "PBEsol": 0.995}, "force_constant_eV_per_Å2": 43.1, "hydrogen_bond": "1.81 Å from H to O"}, {"assignment": "O–H stretch of hydrogen-bonded OH on Si", "at": "O134", "modes": 1, "harmonic_per_cm": {"r²SCAN+rVV10": 3338, "rev-vdW-DF2": 3173, "PBEsol": 3008}, "with_anharmonicity_per_cm": 3072, "harmonic_with_D_per_cm": 2438, "bond_Å": {"r²SCAN+rVV10": 0.984, "rev-vdW-DF2": 0.998, "PBEsol": 1.009}, "force_constant_eV_per_Å2": 39.2, "hydrogen_bond": "1.73 Å from H to O"}, {"assignment": "antisymmetric C–H stretch of CH₃ on Si", "at": "C149 C153 C157", "modes": 6, "harmonic_per_cm": {"r²SCAN+rVV10": 3096, "rev-vdW-DF2": 3011, "PBEsol": 3039}, "range_per_cm": [3091, 3115], "with_anharmonicity_per_cm": 2969, "harmonic_with_D_per_cm": 2289, "normal_intensity_km_per_mol": {"r²SCAN+rVV10": 16, "rev-vdW-DF2": 13, "PBEsol": 6.1}, "in_plane_intensity_km_per_mol": {"PBEsol": 14}, "bond_Å": {"r²SCAN+rVV10": 1.094, "rev-vdW-DF2": 1.103, "PBEsol": 1.103}, "force_constant_eV_per_Å2": 30.1}, {"assignment": "symmetric C–H stretch of CH₃ on Si", "at": "C149 C153 C157", "modes": 3, "harmonic_per_cm": {"r²SCAN+rVV10": 3015, "rev-vdW-DF2": 2938, "PBEsol": 2952}, "range_per_cm": [3010, 3018], "with_anharmonicity_per_cm": 2888, "harmonic_with_D_per_cm": 2167, "normal_intensity_km_per_mol": {"r²SCAN+rVV10": 2.8, "rev-vdW-DF2": 3.3, "PBEsol": 2.5}, "in_plane_intensity_km_per_mol": {"PBEsol": 2.4}, "bond_Å": {"r²SCAN+rVV10": 1.094, "rev-vdW-DF2": 1.103, "PBEsol": 1.103}, "force_constant_eV_per_Å2": 30.1}, {"assignment": "antisymmetric deformation of CH₃ on Si", "at": "C149 C153 C157", "modes": 6, "harmonic_per_cm": {"r²SCAN+rVV10": 1454, "rev-vdW-DF2": 1415, "PBEsol": 1391}, "range_per_cm": [1435, 1459], "harmonic_with_D_per_cm": 1049, "normal_intensity_km_per_mol": {"r²SCAN+rVV10": 7.8, "rev-vdW-DF2": 7.4, "PBEsol": 8.9}, "in_plane_intensity_km_per_mol": {"PBEsol": 4.3}}, {"assignment": "umbrella of CH₃ on Si", "at": "C149 C153 C157", "modes": 3, "harmonic_per_cm": {"r²SCAN+rVV10": 1267, "rev-vdW-DF2": 1239, "PBEsol": 1210}, "range_per_cm": [1265, 1274], "by_field_per_cm": {"normal": 1273, "in_plane": 1266}, "harmonic_with_D_per_cm": 1012, "normal_intensity_km_per_mol": {"r²SCAN+rVV10": 17, "rev-vdW-DF2": 15, "PBEsol": 19}}, {"assignment": "bend of OH on Si", "at": "O134", "modes": 1, "harmonic_per_cm": {"r²SCAN+rVV10": 1050, "rev-vdW-DF2": 1054, "PBEsol": 1098}, "harmonic_with_D_per_cm": 776}, {"assignment": "antisymmetric Si–O stretch of O on two Si", "at": "O122", "modes": 1, "harmonic_per_cm": {"r²SCAN+rVV10": 1028, "rev-vdW-DF2": 980, "PBEsol": 979}, "harmonic_with_D_per_cm": 1028, "bond_Å": {"r²SCAN+rVV10": 1.641, "rev-vdW-DF2": 1.657, "PBEsol": 1.658}, "force_constant_eV_per_Å2": 23.2}, {"assignment": "Si–O stretch of OH on Si", "at": "O140", "share_percent": 77, "mixed_with": "motion of the slab's own bonds (15%)", "modes": 1, "harmonic_per_cm": {"r²SCAN+rVV10": 1012, "rev-vdW-DF2": 992, "PBEsol": 1011}, "harmonic_with_D_per_cm": 980, "normal_intensity_km_per_mol": {"r²SCAN+rVV10": 0.1, "rev-vdW-DF2": 34, "PBEsol": 16}, "bond_Å": {"r²SCAN+rVV10": 1.602, "rev-vdW-DF2": 1.613, "PBEsol": 1.605}, "force_constant_eV_per_Å2": 30.1}, {"assignment": "Si–O stretch of OH on Si", "at": "O134", "coupling_percent": 4, "modes": 1, "harmonic_per_cm": {"r²SCAN+rVV10": 953, "rev-vdW-DF2": 926, "PBEsol": 946}, "harmonic_with_D_per_cm": 953, "bond_Å": {"r²SCAN+rVV10": 1.616, "rev-vdW-DF2": 1.629, "PBEsol": 1.623}, "force_constant_eV_per_Å2": 27.6}, {"assignment": "rock of CH₃ on Si", "at": "C149 C153 C157", "share_percent": 67, "modes": 3, "harmonic_per_cm": {"r²SCAN+rVV10": 868, "rev-vdW-DF2": 852, "PBEsol": 845}, "range_per_cm": [861, 873], "by_field_per_cm": {"normal": 872, "in_plane": 867}, "harmonic_with_D_per_cm": 759}, {"assignment": "bend of OH on Si", "at": "O140", "share_percent": 44, "mixed_with": "rock of CH₃ on Si (32%)", "modes": 1, "harmonic_per_cm": {"r²SCAN+rVV10": 849, "rev-vdW-DF2": 839, "PBEsol": 833}}, {"assignment": "rock of CH₃ on Si", "at": "C149 C153 C157", "share_percent": 57, "mixed_with": "antisymmetric Si–C stretch of CH₃ on Si (28%)", "modes": 2, "harmonic_per_cm": {"r²SCAN+rVV10": 763, "rev-vdW-DF2": 748, "PBEsol": 742}, "range_per_cm": [760, 767], "harmonic_with_D_per_cm": 622}, {"assignment": "torsion of OH on Si", "at": "O134", "coupling_percent": 8, "modes": 1, "harmonic_per_cm": {"r²SCAN+rVV10": 731, "rev-vdW-DF2": 739, "PBEsol": 812}, "harmonic_with_D_per_cm": 520}, {"assignment": "rock of CH₃ on Si", "at": "C149 C153 C157", "modes": 1, "harmonic_per_cm": {"r²SCAN+rVV10": 667, "rev-vdW-DF2": 661, "PBEsol": 643}, "harmonic_with_D_per_cm": 502, "normal_intensity_km_per_mol": {"r²SCAN+rVV10": 0.0, "rev-vdW-DF2": 0.1, "PBEsol": 14}}, {"assignment": "symmetric Si–C stretch of CH₃ on Si", "at": "C149 C153 C157", "share_percent": 72, "mixed_with": "symmetric Si–O stretch of O on two Si (17%)", "coupling_percent": 12, "modes": 1, "harmonic_per_cm": {"r²SCAN+rVV10": 602, "rev-vdW-DF2": 580, "PBEsol": 588}, "harmonic_with_D_per_cm": 545, "normal_intensity_km_per_mol": {"r²SCAN+rVV10": 1.8, "rev-vdW-DF2": 2.0, "PBEsol": 2.3}, "bond_Å": {"r²SCAN+rVV10": 1.858, "rev-vdW-DF2": 1.869, "PBEsol": 1.862}, "force_constant_eV_per_Å2": 15.4}], "strongest_left_out_for_their_coupling": ["torsion of OH on Si", "symmetric Si–O stretch of O on two Si", "Si–C stretch of CH₃ on Si", "antisymmetric Si–C stretch of CH₃ on Si", "skeletal bend at Si on three C and O"], "agreement": "rev-vdW-DF2's wavenumbers lie a mean 2.3% below r²SCAN+rVV10's, and it agrees on the order of 27 of 27 pairs of bands 20 to 200 cm⁻¹ apart. PBEsol's wavenumbers lie a mean 2.1% below r²SCAN+rVV10's, and it agrees on the order of 26 of 27 pairs of bands 20 to 200 cm⁻¹ apart.", "positions_Å": "Si85 -4.00 10.43 13.02; Si86 -4.86 15.21 13.03; Si87 0.71 8.83 13.06; O122 -0.07 9.72 14.18; O134 -4.12 13.97 13.75; O140 -3.41 9.13 13.75; H141 -4.52 13.09 13.91; H147 -3.84 8.27 13.87; Si148 -0.39 9.53 15.82; C149 1.23 9.76 16.70; H150 1.96 9.00 16.39; H151 1.66 10.74 16.48; H152 1.11 9.68 17.78; C153 -1.59 10.87 16.26; H154 -1.20 11.86 16.01; H155 -1.79 10.86 17.34; H156 -2.55 10.73 15.75; C157 -1.09 7.83 16.11; H158 -1.40 7.72 17.15; H159 -0.36 7.04 15.89; H160 -1.98 7.67 15.49"}, "difference_spectrum": {"about": "r²SCAN+rVV10's harmonic spectrum of the moving groups alone, after the step less before, for a field along the normal, with Gaussian lines 20 cm⁻¹ wide at half height. These are its largest peaks above 1120 cm⁻¹ that come from the bands given, each as the km/mol of one line of the same height. A band that only shifts makes a loss beside a gain, though one of the two can be too low or too weak to be listed. Gases aren't included. Nor are any groups that were held, whose intensities can change by as much or more, as an adsorbate screens or turns them.", "peaks": [{"per_cm": 3511, "gain": 1.1, "mostly": "O–H stretch of hydrogen-bonded OH on Si"}, {"per_cm": 3420, "mostly": "O–H stretch of hydrogen-bonded OH on Si"}, {"per_cm": 3338, "mostly": "O–H stretch of hydrogen-bonded OH on Si"}, {"per_cm": 3097, "gain": 14, "mostly": "antisymmetric C–H stretch of CH₃ on Si"}, {"per_cm": 3017, "gain": 2.7, "mostly": "symmetric C–H stretch of CH₃ on Si"}, {"per_cm": 1458, "gain": 7.2, "mostly": "antisymmetric deformation of CH₃ on Si"}, {"per_cm": 1274, "gain": 17, "mostly": "umbrella of CH₃ on Si"}], "held_groups": "By PBEsol's forces in fields of ±0.1 V/Å, and with each bond as a local mode, the held bonds' stretches' summed normal intensity goes from 16 to 71 km/mol for 11 O–H."}, "run_times": ["r²SCAN+rVV10 relaxation in VASP, after a rough warm-up in PBEsol, 2 runs (147 to 159 atoms): 834 to 965 s each on 32 vCPUs (AMD EPYC).", "r²SCAN+rVV10 force constants and dipole derivatives by finite differences in VASP, after a rough warm-up in PBEsol, 9 runs (147 to 159 atoms): 1,327 to 7,044 s each on 32 vCPUs (AMD EPYC, Intel Xeon).", "rev-vdW-DF2 relaxation in VASP, after a rough warm-up in PBEsol, 2 runs (147 to 159 atoms): 1,467 to 1,887 s each on 16 vCPUs (Intel Xeon).", "rev-vdW-DF2 force constants and dipole derivatives by finite differences in VASP, after a rough warm-up in PBEsol, 6 runs (147 to 159 atoms): 1,808 to 13,305 s each on 16 vCPUs (AMD EPYC, Intel Xeon).", "PBEsol relaxation in VASP, after a rough warm-up in PBEsol, 2 runs (147 to 159 atoms): 715 to 2,776 s each on 16 vCPUs (AMD EPYC).", "PBEsol force constants and dipole derivatives by finite differences in VASP, after a rough warm-up in PBEsol, 6 runs (147 to 159 atoms): 767 to 6,711 s each on 16 vCPUs (AMD EPYC, Intel Xeon).", "PBEsol Born charges by perturbation theory in VASP, after a rough warm-up in PBEsol, 2 runs (147 to 159 atoms): 5,788 to 6,354 s each on 16 vCPUs (AMD EPYC).", "PBEsol forces in two fields along the normal in VASP, after a rough warm-up in PBEsol, 2 runs (147 to 159 atoms): 425 to 464 s each on 16 vCPUs (AMD EPYC)."]}